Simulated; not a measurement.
{"series": "Selective deposition: WOCl₄ [tetrachlorooxotungsten] on each surface", "what_changes": "the surface", "about": "These values are gathered from the members' own records, and the series may have further members that aren't given here. A pair of members is compared in the methods that have both. The methods disagree on it if two put it in opposite orders, each by more than any stated margin, and it's otherwise too close to tell if one is within that margin. Signs are counted likewise. A percentage is null where the mean size is within the margin. Agreement between methods doesn't show that they're right.", "quantities": [{"quantity": "the whole molecule's adsorption energy, in eV", "methods_and_checks": ["Plane-wave PAW DFT on slabs in the DFT code. Learned potentials proposed the structures, r²SCAN+rVV10 converged them, and any other method is a single point on those. Energies have no zero-point terms. The fastest of the searched reactions is taken for each member, by transition-state theory at 250 °C and 10 Pa, so its sort can change along the series. No rate can exceed the gas's collisions with a site. A star marks what is bound to the surface, and an amorphous face is one small patch, whose sites may not be typical. A product can fall back until its by-product leaves, or until a further step uses it up, which is assumed to take a second. An H atom that splits off an arriving molecule on a metal is assumed not to return. This method's transition states missed our check against measurements: r²SCAN+rVV10 put 18 of 19, mostly of small molecules on silicon and metals, lower against the gas than experiments do, and was off by 0.38 eV on average (76% of their mean size, or 3.7 decades in a rate at 250 °C), and rev-vdW-DF2 by 0.30 eV (59%). A second check judged r²SCAN+rVV10's mean errors by pass marks that we fixed beforehand. Its measurements are mostly of small molecules, and its desorptions mostly of weakly bound ones, near 200 K. The 55 free-energy barriers to desorption from metals were 22% off, mostly too high, which passes, but is no better than guessing one value for all (rev-vdW-DF2 was 30% off, mostly too low, and misses). Without Au and Ag r²SCAN+rVV10's error is 32%, which would miss. The 31 on bare oxides and graphite were 18% off, which passes (rev-vdW-DF2 was 29% off, and misses). The 20 prefactors of desorption were 1.5 decades off, mostly too high, which only just passes, but is no better than guessing one value for all. The 16 free-energy barriers to a first reaction on metals were 26% off, mostly too low, which misses (rev-vdW-DF2 was 26% off, mostly too low, and misses). The 14 free-energy barriers to a layer's decomposition on metals were 51% off, mostly too high, which misses, and is no better than guessing one value for all (rev-vdW-DF2 was 50% off, and misses). The worst was four times too high, in a perfect layer that left its fragments no free site, and 3 more layers gave no value. The 10 chances that a precursor reacts at a collision were 4.2 decades off, too high in 8, which misses, and is no better than guessing one value for all (rev-vdW-DF2 was 4.0 decades off, too high in 8, and misses). About half of those references are our estimates from the dose that saturates a face, whereas the calculation is for its best site. The 12 chances that H₂ or CH₄ reacts at a collision with a metal were 1.6 decades off, too high in 12, which passes (rev-vdW-DF2 was 1.0 decades off, too high in 10, and passes). The 43 full layers' densities were 27% off, which misses. On metals the outcome was right for 42 of 43 molecules that react on heating, and 18 of 27 that leave whole, which misses. Another 5 of its slowest cases hadn't ended. No rate was checked for a precursor of Mo, Ru or Hf, on a native oxide, or for any precursor on a layer. These are calculated steps on ideal slabs, and no forecast of whether or where a film grows, even where the methods agree. A rule that we built on such steps called 22 of 50 published cases of selective deposition rightly (44%), where always saying “no selectivity” gets 25."], "members": [{"member": "amorphous Al₂O₃ with 7.2 OH per nm²", "note": "One of the face's protons moved to, or well towards, another atom under the bound molecule. The binding includes that, and no barrier to it was searched for.", "r²SCAN+rVV10": -1.79, "rev-vdW-DF2": -1.46, "optB88-vdW": -1.69, "HSE06-D3(BJ)": -1.96, "ωB97M-V": -1.88}, {"member": "amorphous Si₃N₄ with 4.3 NH₂ and 4.3 NH per nm²", "note": "One of the face's protons moved to, or well towards, another atom under the bound molecule. The binding includes that, and no barrier to it was searched for.", "r²SCAN+rVV10": -1.95, "rev-vdW-DF2": -1.79, "optB88-vdW": -1.97, "HSE06-D3(BJ)": -2.28, "ωB97M-V": -2.03}, {"member": "bare TiN(100)", "r²SCAN+rVV10": -5.09, "rev-vdW-DF2": -4.44, "optB88-vdW": -4.62}, {"member": "bare W(110)", "note": "The bound molecule has a bond far longer than in the gas (W–O, by 25%), so it's only loosely called whole.", "r²SCAN+rVV10": -5.27, "rev-vdW-DF2": -4.69, "optB88-vdW": -4.59}], "agreement": {"margin": 0.03, "all methods": {"on_each_member's_sign": {"agree": 4, "disagree": 0}, "on_each_pair's_order": {"agree": 5, "disagree": 0, "too_close_to_tell": 1}}, "rev-vdW-DF2 against r²SCAN+rVV10": {"on_each_member's_sign": {"agree": 4, "disagree": 0}, "on_each_pair's_order": {"agree": 6, "disagree": 0}, "mean_difference": 0.43, "mean_absolute_difference_as_percent_of_the_mean_size": 12.2, "mean_absolute_difference_in_changes_between_members_as_percent_of_their_mean_size": 12.7}, "optB88-vdW against r²SCAN+rVV10": {"on_each_member's_sign": {"agree": 4, "disagree": 0}, "on_each_pair's_order": {"agree": 5, "disagree": 0, "too_close_to_tell": 1}, "mean_difference": 0.307, "mean_absolute_difference_as_percent_of_the_mean_size": 9.0, "mean_absolute_difference_in_changes_between_members_as_percent_of_their_mean_size": 18.2}, "HSE06-D3(BJ) against r²SCAN+rVV10": {"on_each_member's_sign": {"agree": 2, "disagree": 0}, "on_each_pair's_order": {"agree": 1, "disagree": 0}, "mean_difference": -0.25, "mean_absolute_difference_as_percent_of_the_mean_size": 13.4, "mean_absolute_difference_in_changes_between_members_as_percent_of_their_mean_size": 100.0}, "ωB97M-V against r²SCAN+rVV10": {"on_each_member's_sign": {"agree": 2, "disagree": 0}, "on_each_pair's_order": {"agree": 1, "disagree": 0}, "mean_difference": -0.085, "mean_absolute_difference_as_percent_of_the_mean_size": 4.5, "mean_absolute_difference_in_changes_between_members_as_percent_of_their_mean_size": 6.3}}}, {"quantity": "the energy of the fastest reaction's top, from the reactants, in eV", "methods_and_checks": ["Plane-wave PAW DFT on slabs in the DFT code. Learned potentials proposed the structures, r²SCAN+rVV10 converged them, and any other method is a single point on those. Energies have no zero-point terms. The fastest of the searched reactions is taken for each member, by transition-state theory at 250 °C and 10 Pa, so its sort can change along the series. No rate can exceed the gas's collisions with a site. A star marks what is bound to the surface, and an amorphous face is one small patch, whose sites may not be typical. A product can fall back until its by-product leaves, or until a further step uses it up, which is assumed to take a second. An H atom that splits off an arriving molecule on a metal is assumed not to return. This method's transition states missed our check against measurements: r²SCAN+rVV10 put 18 of 19, mostly of small molecules on silicon and metals, lower against the gas than experiments do, and was off by 0.38 eV on average (76% of their mean size, or 3.7 decades in a rate at 250 °C), and rev-vdW-DF2 by 0.30 eV (59%). A second check judged r²SCAN+rVV10's mean errors by pass marks that we fixed beforehand. Its measurements are mostly of small molecules, and its desorptions mostly of weakly bound ones, near 200 K. The 55 free-energy barriers to desorption from metals were 22% off, mostly too high, which passes, but is no better than guessing one value for all (rev-vdW-DF2 was 30% off, mostly too low, and misses). Without Au and Ag r²SCAN+rVV10's error is 32%, which would miss. The 31 on bare oxides and graphite were 18% off, which passes (rev-vdW-DF2 was 29% off, and misses). The 20 prefactors of desorption were 1.5 decades off, mostly too high, which only just passes, but is no better than guessing one value for all. The 16 free-energy barriers to a first reaction on metals were 26% off, mostly too low, which misses (rev-vdW-DF2 was 26% off, mostly too low, and misses). The 14 free-energy barriers to a layer's decomposition on metals were 51% off, mostly too high, which misses, and is no better than guessing one value for all (rev-vdW-DF2 was 50% off, and misses). The worst was four times too high, in a perfect layer that left its fragments no free site, and 3 more layers gave no value. The 10 chances that a precursor reacts at a collision were 4.2 decades off, too high in 8, which misses, and is no better than guessing one value for all (rev-vdW-DF2 was 4.0 decades off, too high in 8, and misses). About half of those references are our estimates from the dose that saturates a face, whereas the calculation is for its best site. The 12 chances that H₂ or CH₄ reacts at a collision with a metal were 1.6 decades off, too high in 12, which passes (rev-vdW-DF2 was 1.0 decades off, too high in 10, and passes). The 43 full layers' densities were 27% off, which misses. On metals the outcome was right for 42 of 43 molecules that react on heating, and 18 of 27 that leave whole, which misses. Another 5 of its slowest cases hadn't ended. No rate was checked for a precursor of Mo, Ru or Hf, on a native oxide, or for any precursor on a layer. These are calculated steps on ideal slabs, and no forecast of whether or where a film grows, even where the methods agree. A rule that we built on such steps called 22 of 50 published cases of selective deposition rightly (44%), where always saying “no selectivity” gets 25."], "members": [{"member": "amorphous Al₂O₃ with 7.2 OH per nm²", "note": "O–H* + WOCl₄ → O–WOCl₃* + HCl. One of the face's protons moved to, or well towards, another atom under the bound molecule. The binding includes that, and no barrier to it was searched for.", "r²SCAN+rVV10": -1.37, "rev-vdW-DF2": -1.09, "optB88-vdW": -1.3, "HSE06-D3(BJ)": -1.5, "ωB97M-V": -1.36}, {"member": "amorphous Si₃N₄ with 4.3 NH₂ and 4.3 NH per nm²", "note": "N–H* + WOCl₄ → N–WOCl₃* + HCl. Its saddle is very loose, or another motion's. In r²SCAN+rVV10 its products lie 0.22 eV above that top, which can matter more to its rate. One of the face's protons moved to, or well towards, another atom under the bound molecule. The binding includes that, and no barrier to it was searched for.", "r²SCAN+rVV10": -0.58, "rev-vdW-DF2": -0.48, "optB88-vdW": -0.69, "HSE06-D3(BJ)": -0.93}, {"member": "bare TiN(100)", "note": "WOCl₄ → WOCl₃* + Cl*.", "r²SCAN+rVV10": -4.38, "rev-vdW-DF2": -3.72, "optB88-vdW": -3.93}, {"member": "bare W(110)", "note": "WOCl₄ → WOCl* + Cl* + Cl* + Cl*, in which further bonds part too. A path with no barrier was found. Bonds other than its own changed too, and the energies include that. The bound molecule has a bond far longer than in the gas (W–O, by 25%), so it's only loosely called whole."}], "agreement": {"margin": 0.03, "all methods": {"on_each_member's_sign": {"agree": 3, "disagree": 0}, "on_each_pair's_order": {"agree": 3, "disagree": 0}}, "rev-vdW-DF2 against r²SCAN+rVV10": {"on_each_member's_sign": {"agree": 3, "disagree": 0}, "on_each_pair's_order": {"agree": 3, "disagree": 0}, "mean_difference": 0.347, "mean_absolute_difference_as_percent_of_the_mean_size": 16.4, "mean_absolute_difference_in_changes_between_members_as_percent_of_their_mean_size": 14.7}, "optB88-vdW against r²SCAN+rVV10": {"on_each_member's_sign": {"agree": 3, "disagree": 0}, "on_each_pair's_order": {"agree": 3, "disagree": 0}, "mean_difference": 0.137, "mean_absolute_difference_as_percent_of_the_mean_size": 10.0, "mean_absolute_difference_in_changes_between_members_as_percent_of_their_mean_size": 14.7}, "HSE06-D3(BJ) against r²SCAN+rVV10": {"on_each_member's_sign": {"agree": 2, "disagree": 0}, "on_each_pair's_order": {"agree": 1, "disagree": 0}, "mean_difference": -0.24, "mean_absolute_difference_as_percent_of_the_mean_size": 24.6, "mean_absolute_difference_in_changes_between_members_as_percent_of_their_mean_size": 27.8}}}, {"quantity": "the fastest reaction's barrier from the bound molecule, in eV", "methods_and_checks": ["Plane-wave PAW DFT on slabs in the DFT code. Learned potentials proposed the structures, r²SCAN+rVV10 converged them, and any other method is a single point on those. Energies have no zero-point terms. The fastest of the searched reactions is taken for each member, by transition-state theory at 250 °C and 10 Pa, so its sort can change along the series. No rate can exceed the gas's collisions with a site. A star marks what is bound to the surface, and an amorphous face is one small patch, whose sites may not be typical. A product can fall back until its by-product leaves, or until a further step uses it up, which is assumed to take a second. An H atom that splits off an arriving molecule on a metal is assumed not to return. This method's transition states missed our check against measurements: r²SCAN+rVV10 put 18 of 19, mostly of small molecules on silicon and metals, lower against the gas than experiments do, and was off by 0.38 eV on average (76% of their mean size, or 3.7 decades in a rate at 250 °C), and rev-vdW-DF2 by 0.30 eV (59%). A second check judged r²SCAN+rVV10's mean errors by pass marks that we fixed beforehand. Its measurements are mostly of small molecules, and its desorptions mostly of weakly bound ones, near 200 K. The 55 free-energy barriers to desorption from metals were 22% off, mostly too high, which passes, but is no better than guessing one value for all (rev-vdW-DF2 was 30% off, mostly too low, and misses). Without Au and Ag r²SCAN+rVV10's error is 32%, which would miss. The 31 on bare oxides and graphite were 18% off, which passes (rev-vdW-DF2 was 29% off, and misses). The 20 prefactors of desorption were 1.5 decades off, mostly too high, which only just passes, but is no better than guessing one value for all. The 16 free-energy barriers to a first reaction on metals were 26% off, mostly too low, which misses (rev-vdW-DF2 was 26% off, mostly too low, and misses). The 14 free-energy barriers to a layer's decomposition on metals were 51% off, mostly too high, which misses, and is no better than guessing one value for all (rev-vdW-DF2 was 50% off, and misses). The worst was four times too high, in a perfect layer that left its fragments no free site, and 3 more layers gave no value. The 10 chances that a precursor reacts at a collision were 4.2 decades off, too high in 8, which misses, and is no better than guessing one value for all (rev-vdW-DF2 was 4.0 decades off, too high in 8, and misses). About half of those references are our estimates from the dose that saturates a face, whereas the calculation is for its best site. The 12 chances that H₂ or CH₄ reacts at a collision with a metal were 1.6 decades off, too high in 12, which passes (rev-vdW-DF2 was 1.0 decades off, too high in 10, and passes). The 43 full layers' densities were 27% off, which misses. On metals the outcome was right for 42 of 43 molecules that react on heating, and 18 of 27 that leave whole, which misses. Another 5 of its slowest cases hadn't ended. No rate was checked for a precursor of Mo, Ru or Hf, on a native oxide, or for any precursor on a layer. These are calculated steps on ideal slabs, and no forecast of whether or where a film grows, even where the methods agree. A rule that we built on such steps called 22 of 50 published cases of selective deposition rightly (44%), where always saying “no selectivity” gets 25."], "members": [{"member": "amorphous Al₂O₃ with 7.2 OH per nm²", "note": "O–H* + WOCl₄ → O–WOCl₃* + HCl. One of the face's protons moved to, or well towards, another atom under the bound molecule. The binding includes that, and no barrier to it was searched for.", "r²SCAN+rVV10": 0.41, "rev-vdW-DF2": 0.37, "optB88-vdW": 0.39, "HSE06-D3(BJ)": 0.45, "ωB97M-V": 0.53}, {"member": "amorphous Si₃N₄ with 4.3 NH₂ and 4.3 NH per nm²", "note": "N–H* + WOCl₄ → N–WOCl₃* + HCl. Its saddle is very loose, or another motion's. In r²SCAN+rVV10 its products lie 0.22 eV above that top, which can matter more to its rate. One of the face's protons moved to, or well towards, another atom under the bound molecule. The binding includes that, and no barrier to it was searched for.", "r²SCAN+rVV10": 1.37, "rev-vdW-DF2": 1.3, "optB88-vdW": 1.28, "HSE06-D3(BJ)": 1.35}, {"member": "bare TiN(100)", "note": "WOCl₄ → WOCl₃* + Cl*.", "r²SCAN+rVV10": 0.72, "rev-vdW-DF2": 0.72, "optB88-vdW": 0.69}], "agreement": {"margin": 0.03, "all methods": {"on_each_member's_sign": {"agree": 3, "disagree": 0}, "on_each_pair's_order": {"agree": 3, "disagree": 0}}, "rev-vdW-DF2 against r²SCAN+rVV10": {"on_each_member's_sign": {"agree": 3, "disagree": 0}, "on_each_pair's_order": {"agree": 3, "disagree": 0}, "mean_difference": -0.0367, "mean_absolute_difference_as_percent_of_the_mean_size": 4.4, "mean_absolute_difference_in_changes_between_members_as_percent_of_their_mean_size": 7.3}, "optB88-vdW against r²SCAN+rVV10": {"on_each_member's_sign": {"agree": 3, "disagree": 0}, "on_each_pair's_order": {"agree": 3, "disagree": 0}, "mean_difference": -0.0467, "mean_absolute_difference_as_percent_of_the_mean_size": 5.6, "mean_absolute_difference_in_changes_between_members_as_percent_of_their_mean_size": 7.3}, "HSE06-D3(BJ) against r²SCAN+rVV10": {"on_each_member's_sign": {"agree": 2, "disagree": 0}, "on_each_pair's_order": {"agree": 1, "disagree": 0}, "mean_difference": 0.01, "mean_absolute_difference_as_percent_of_the_mean_size": 3.4, "mean_absolute_difference_in_changes_between_members_as_percent_of_their_mean_size": 6.3}}}, {"quantity": "the fastest reaction's effective free-energy barrier G at 250 °C and 10 Pa, in eV, such that its rate for a site is (kT/h) exp(−G/kT)", "methods_and_checks": ["Plane-wave PAW DFT on slabs in the DFT code. Learned potentials proposed the structures, r²SCAN+rVV10 converged them, and any other method is a single point on those. Energies have no zero-point terms. The fastest of the searched reactions is taken for each member, by transition-state theory at 250 °C and 10 Pa, so its sort can change along the series. No rate can exceed the gas's collisions with a site. A star marks what is bound to the surface, and an amorphous face is one small patch, whose sites may not be typical. A product can fall back until its by-product leaves, or until a further step uses it up, which is assumed to take a second. An H atom that splits off an arriving molecule on a metal is assumed not to return. This method's transition states missed our check against measurements: r²SCAN+rVV10 put 18 of 19, mostly of small molecules on silicon and metals, lower against the gas than experiments do, and was off by 0.38 eV on average (76% of their mean size, or 3.7 decades in a rate at 250 °C), and rev-vdW-DF2 by 0.30 eV (59%). A second check judged r²SCAN+rVV10's mean errors by pass marks that we fixed beforehand. Its measurements are mostly of small molecules, and its desorptions mostly of weakly bound ones, near 200 K. The 55 free-energy barriers to desorption from metals were 22% off, mostly too high, which passes, but is no better than guessing one value for all (rev-vdW-DF2 was 30% off, mostly too low, and misses). Without Au and Ag r²SCAN+rVV10's error is 32%, which would miss. The 31 on bare oxides and graphite were 18% off, which passes (rev-vdW-DF2 was 29% off, and misses). The 20 prefactors of desorption were 1.5 decades off, mostly too high, which only just passes, but is no better than guessing one value for all. The 16 free-energy barriers to a first reaction on metals were 26% off, mostly too low, which misses (rev-vdW-DF2 was 26% off, mostly too low, and misses). The 14 free-energy barriers to a layer's decomposition on metals were 51% off, mostly too high, which misses, and is no better than guessing one value for all (rev-vdW-DF2 was 50% off, and misses). The worst was four times too high, in a perfect layer that left its fragments no free site, and 3 more layers gave no value. The 10 chances that a precursor reacts at a collision were 4.2 decades off, too high in 8, which misses, and is no better than guessing one value for all (rev-vdW-DF2 was 4.0 decades off, too high in 8, and misses). About half of those references are our estimates from the dose that saturates a face, whereas the calculation is for its best site. The 12 chances that H₂ or CH₄ reacts at a collision with a metal were 1.6 decades off, too high in 12, which passes (rev-vdW-DF2 was 1.0 decades off, too high in 10, and passes). The 43 full layers' densities were 27% off, which misses. On metals the outcome was right for 42 of 43 molecules that react on heating, and 18 of 27 that leave whole, which misses. Another 5 of its slowest cases hadn't ended. No rate was checked for a precursor of Mo, Ru or Hf, on a native oxide, or for any precursor on a layer. These are calculated steps on ideal slabs, and no forecast of whether or where a film grows, even where the methods agree. A rule that we built on such steps called 22 of 50 published cases of selective deposition rightly (44%), where always saying “no selectivity” gets 25."], "members": [{"member": "amorphous Al₂O₃ with 7.2 OH per nm²", "note": "O–H* + WOCl₄ → O–WOCl₃* + HCl. In r²SCAN+rVV10 that rate is 10^4.1 s⁻¹. One of the face's protons moved to, or well towards, another atom under the bound molecule. The binding includes that, and no barrier to it was searched for.", "r²SCAN+rVV10": 0.93, "rev-vdW-DF2": 0.93, "optB88-vdW": 0.93, "HSE06-D3(BJ)": 0.93, "ωB97M-V": 0.93}, {"member": "amorphous Si₃N₄ with 4.3 NH₂ and 4.3 NH per nm²", "note": "N–H* + WOCl₄ → N–WOCl₃* + HCl. Its saddle is very loose, or another motion's. In r²SCAN+rVV10 its products lie 0.22 eV above that top, which can matter more to its rate. In r²SCAN+rVV10 that rate is 10^2.7 s⁻¹. Even unreacted, the molecule stays bound for over a second. One of the face's protons moved to, or well towards, another atom under the bound molecule. The binding includes that, and no barrier to it was searched for.", "r²SCAN+rVV10": 1.07, "rev-vdW-DF2": 1.0, "optB88-vdW": 0.99, "HSE06-D3(BJ)": 1.05}, {"member": "bare TiN(100)", "note": "WOCl₄ → WOCl₃* + Cl*. No value is given, since a reaction is crossed far faster than any lasts, so that the rate would rest on what happens next. Even unreacted, the molecule stays bound for over a second."}, {"member": "bare W(110)", "note": "WOCl₄ → WOCl* + Cl* + Cl* + Cl*, in which further bonds part too. A path with no barrier was found. Bonds other than its own changed too, and the energies include that. In r²SCAN+rVV10 that rate is 10^4.1 s⁻¹. Even unreacted, the molecule stays bound for over a second. The bound molecule has a bond far longer than in the gas (W–O, by 25%), so it's only loosely called whole.", "r²SCAN+rVV10": 0.93, "rev-vdW-DF2": 0.93, "optB88-vdW": 0.93}], "agreement": {"margin": 0.05, "all methods": {"on_each_member's_sign": {"agree": 3, "disagree": 0}, "on_each_pair's_order": {"agree": 2, "disagree": 0, "too_close_to_tell": 1}}, "rev-vdW-DF2 against r²SCAN+rVV10": {"on_each_member's_sign": {"agree": 3, "disagree": 0}, "on_each_pair's_order": {"agree": 2, "disagree": 0, "too_close_to_tell": 1}, "mean_difference": -0.0233, "mean_absolute_difference_as_percent_of_the_mean_size": 2.4, "mean_absolute_difference_in_changes_between_members_as_percent_of_their_mean_size": 50.0}, "optB88-vdW against r²SCAN+rVV10": {"on_each_member's_sign": {"agree": 3, "disagree": 0}, "on_each_pair's_order": {"agree": 2, "disagree": 0, "too_close_to_tell": 1}, "mean_difference": -0.0267, "mean_absolute_difference_as_percent_of_the_mean_size": 2.7, "mean_absolute_difference_in_changes_between_members_as_percent_of_their_mean_size": 57.1}, "HSE06-D3(BJ) against r²SCAN+rVV10": {"on_each_member's_sign": {"agree": 2, "disagree": 0}, "on_each_pair's_order": {"agree": 1, "disagree": 0}, "mean_difference": -0.01, "mean_absolute_difference_as_percent_of_the_mean_size": 1.0, "mean_absolute_difference_in_changes_between_members_as_percent_of_their_mean_size": 14.3}}}]}